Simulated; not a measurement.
{"formula": "Rb2TlTiCl6", "space_group": "Pmmn", "property": "a calculation that gave no result", "of": {"calculation": "magnetocrystalline anisotropy", "settings": {"functional": "r2SCAN", "self-consistent": false}}, "method": {"name": "magnetocrystalline anisotropy, for the crystal as relaxed in r²SCAN+U+rVV10 (U = 1.4 eV on Ti)", "program": "dft"}, "notes": ["The remaining notes are on the crystal's structure and ground state.", "In our tests on five chlorides and bromides, the gap in r²SCAN with a U was up to 1.5 eV too narrow.", "r²SCAN+U+rVV10 can choose the wrong magnetic order, or give one to a crystal that really has none.", "A U can give moments to a compound with one d electron that really has none, as it does the metal SrVO₃, and VO₂, whose ions really pair."], "caution": "The crystal's structure or ground state is in some doubt; see the notes after the results.", "structure": {"origin_choice": 2, "cell": {"a": 7.105, "b": 10.706, "c": 8.396}, "sites": [["Rb", "4e", 0.25, 0.0292, 0.1885], ["Tl", "2a", 0.25, 0.25, 0.694], ["Ti", "2b", 0.25, 0.75, 0.8001], ["Cl", "4e", 0.25, 0.5212, 0.8017], ["Cl", "4f", 0.5059, 0.25, 0.399], ["Cl", "4f", 0.5152, 0.25, 0.9871]], "relaxed_in": "r²SCAN+U+rVV10 (U = 1.4 eV on Ti)", "starting_structure": "a calculated one from the Alexandria database"}, "ground_state": {"method": "r²SCAN+U+rVV10", "program": "dft", "energy_above_hull_meV_per_atom": 37, "magnetic_order": "ferromagnetic", "kind_of_order_is_decided_in_this_method": false}, "notes_on_the_results": {"notes": ["The anisotropy is not settled, since the spins' response to spin–orbit coupling could not be solved in second variation. Self-consistent runs, which don't need that response, weren't made.", "The remaining notes are on the crystal's structure and ground state.", "The magnetic order is undecided, since the lowest states are too close to rank with confidence. The spins lie 7.1 Å or more apart and hardly couple, so they would be paramagnetic at all but the lowest temperatures.", "The gap depends on the order: in r²SCAN+U+rVV10 and on the same k-points, another state, with opposed spins and no net moment, has a gap that is 0.10 eV wider."]}, "run_times": {"this_calculation": ["r²SCAN single point with force-theorem magnetic anisotropy, stopped by an error (20 atoms, 24 k-points, spin-polarised): 1.9 min on 16 vCPUs (Intel Xeon).", "r²SCAN single point (20 atoms, 24 k-points, spin-polarised): 99 s on 4 vCPUs (Intel Xeon).", "r²SCAN single point (20 atoms, 36 k-points, spin-polarised): 30 s on 16 vCPUs (Intel Xeon).", "pymatgen, Ewald sums of magnetic dipoles: 1 s on 4 vCPUs (AMD EPYC).", "Together these used 46 vCPU-minutes."]}}